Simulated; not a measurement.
{"formula": "Sr2PoBr2", "space_group": "P-3m1", "property": "effective masses", "method": {"name": "r²SCAN+rVV10 without spin–orbit coupling or phonons, as the bare bands' conductivity masses, averaged over each edge's carriers at 300 K", "program": "The DFT code and BoltzTraP2 26.3.1", "known_error": "Without spin–orbit coupling, masses in compounds of Tl, Pb, Bi, Po or At can be far off, and in our tests on two lead chalcogenides were about four times the measured ones or more."}, "notes": ["A carrier's mass is the harmonic mean over directions.", "The distance to the next band is the least at one k-point, among the states within 0.1 eV of the edge.", "Spin–orbit coupling on its heavy atoms can change the masses markedly.", "Spin–orbit coupling splits a degenerate valence top, and can make the holes' density-of-states mass lighter.", "The remaining notes are on the crystal's structure and ground state.", "Nearly all the compounds of Po from which the hull is built are copies of like elements' compounds, so a missing competing phase is likelier than usual.", "Without spin–orbit coupling, the gap in r²SCAN+rVV10 of a compound of Pb, Bi or Po can be far wider than the real one, as it is in PbTe and Bi₂Te₃.", "With spin–orbit coupling a gap in r²SCAN+rVV10 is usually too narrow, so it needn't be nearer the real one than the gap without."], "caution": "Some of these results are doubtful; see the notes after them.", "structure": {"cell": {"a": 4.938, "c": 8.47}, "sites": [["Sr", "2d", "1/3", "2/3", 0.2304], ["Po", "1a", 0, 0, 0], ["Br", "2d", "1/3", "2/3", 0.6291]], "relaxed_in": "r²SCAN+rVV10", "starting_structure": "a guess, made by putting other elements into another crystal's structure, with its cell estimated from like compounds, by learned potentials and a fit to DFT's volumes"}, "values": {"electron_mass_mₑ": 0.37, "electron_masses_by_direction_mₑ": {"in the ab plane": 0.35, "along c": 0.42}, "electron_density_of_states_mass_mₑ": 0.53, "effective_density_of_conduction_states_at_300_K_per_cm3": 9.7e+18, "conduction_bottom_at": "Γ", "distance_to_the_next_conduction_band_eV": 0.6, "hole_mass_mₑ": 1.3, "hole_masses_by_direction_mₑ": {"in the ab plane": 0.87, "along c": 14}, "hole_density_of_states_mass_mₑ": 2.9, "effective_density_of_valence_states_at_300_K_per_cm3": 1.3e+20, "valence_top_at": "Γ", "distance_to_the_next_valence_band_eV": 0.0}, "ground_state": {"method": "r²SCAN+rVV10", "program": "dft", "energy_above_hull_meV_per_atom": 25, "magnetic_order": "none"}, "notes_on_the_results": {"notes": ["Two bands meet at the valence top, to within 5 meV.", "With spin–orbit coupling the conduction bottom is at M, so the electrons' masses may differ from these.", "The remaining notes are on the crystal's structure and ground state.", "The crystal's relaxation moved far from the starting structure.", "The crystal's strongest bonds, judged by their lengths, formed layers before its relaxation, and now form a three-dimensional network."]}, "run_times": {"this_property": ["r²SCAN+rVV10 single point with band energies, 3 runs (5 atoms, 75 k-points): from 18 s (bands at 44 k-points) to 44 s (bands at 171 k-points) on 4 vCPUs (Intel Xeon), summing to 83 s.", "r²SCAN+rVV10 single point with band energies, 3 runs (5 atoms, 75 k-points): from 5 s (bands at 254 k-points) to 12 s (bands at 320 k-points) on 16 vCPUs (AMD EPYC), summing to 24 s.", "BoltzTraP2, band interpolation and Boltzmann transport (5 atoms, 4 bands, 494 irreducible k-points): 28 s on 4 vCPUs (Intel Xeon).", "Together these used 14 vCPU-minutes."]}}